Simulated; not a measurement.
{"formula": "BaMn2Sb2", "space_group": "I4/mmm", "property": "relaxed structure and ground state", "method": {"name": "r²SCAN", "program": "dft", "spin_orbit_shift_from": {"band gap": "r²SCAN+SOC", "formation energy": "r²SCAN+SOC"}, "in_general": "The crystal is relaxed with density functional theory in a plane-wave PAW code, using r²SCAN, a meta-GGA functional, with spin. DFT starts from a learned potential's guess (PET-MAD or PET-OMat) where that lies near the starting structure, and from the starting structure too where the guess goes far. A few collinear magnetic orders are tried wherever a moment survives, and the relaxation keeps the starting symmetry unless such an order lowers it. All this is at 0 K, for perfectly ordered crystals, without zero-point energy, spin–orbit coupling, a Hubbard U or long-range dispersion forces."}, "values": {"volume_Å3_per_atom": 28.17, "density_g_per_cm3": 5.78, "formation_energy_eV_per_atom": -0.749, "cohesive_energy_eV_per_atom": 3.47, "band_gap_eV": 0.54, "least_direct_gap_eV": 0.78, "formation_energy_with_spin_orbit_eV_per_atom": -0.748, "band_gap_with_spin_orbit_eV": 0.47, "magnetic_order": "antiferromagnetic", "net_spin_moment_μB_per_formula_unit": 0.0, "largest_atomic_spin_moment_μB": 4.15}, "structure": {"cell": {"a": 4.424, "c": 14.398}, "sites": [["Ba", "2a", 0, 0, 0], ["Mn", "4d", 0, 0.5, 0.25], ["Sb", "4e", 0, 0, 0.3634]], "relaxed_in": "r²SCAN", "starting_structure": "a calculated one from the Materials Project", "before_relaxation": {"space_group": "I4/mmm", "cell": {"a": 4.53, "c": 12.944}, "sites": [["Ba", "2a", 0, 0, 0], ["Mn", "4d", 0, 0.5, 0.25], ["Sb", "4e", 0, 0, 0.3638]]}}, "notes_on_the_results": {"notes": ["Relaxed BaMn₂Sb₂: space group I4/mmm, 5 atoms in the primitive cell, 28.17 Å³ per atom, 5.78 g/cm³", "Neighbours: Ba has 8 Sb at 3.69 Å. Mn has 4 Sb at 2.75 Å and 4 Mn at 3.13 Å. Sb has 4 Mn at 2.75 Å and 4 Ba at 3.69 Å. The shortest Sb–Sb distance is 3.93 Å.", "Formation energy: −0.749 eV per atom, from bcc Ba (space group Im-3m), antiferromagnetic δ-Mn (space group Im-3m, lower in r²SCAN than its usual form) and rhombohedral Sb (space group R-3m).", "Magnetism: antiferromagnetic, with no net moment. Spins are opposed in all of the Mn–Mn pairs at 3.13 Å and in none at 4.42 Å. The spins form alternating (101) layers, 2.1 Å apart. The moments within atomic spheres, whose radii are about 0.4 of each atom's shortest bond and so grow with it, are Mn ±4.15 μB.", "This is the lowest state found from 12 collinear starts. On the structure relaxed from parallel spins, rougher runs with fewer k-points give the states these energies in meV per Mn, by the share of Mn–Mn pairs that are opposed: this order (all at 3.18 Å and all at 7.09 Å), −284; all at 3.18 Å and none at 7.09 Å, −268; half at 3.18 Å and all at 7.09 Å, −220; half at 3.18 Å and none at 7.09 Å, −211; parallel, 0. With each relaxed and with the full k-points, this state lies 307 meV per Mn below parallel spins. The list leaves out further states, from −184 up. In the list, the states at −211 and 0 are metals.", "Band gap (r²SCAN): 0.54 eV, indirect, from a point near k = (0.05, 0.05, 0) to a point near k = (0, 0, 0.6). At their nearest, the two edges' k-points lie 0.28 Å⁻¹ apart. The least direct gap is 0.78 eV, at a point near k = (0, 0, 0.6). Here k is in the reciprocal axes of the conventional cell.", "Band gap in r²SCAN, with spin–orbit coupling: 0.47 eV, against 0.54 eV without it.", "Spin moments in μB with the coupling (and without it, on the same k-mesh), given without their signs, and started from the ground state's own along c: Mn 4.15 (4.15). Orbital moments aren't counted.", "In r²SCAN the coupling raises the formation energy by 0.001 eV per atom, to −0.748."]}, "run_times": {"this_calculation": ["r²SCAN single point, 18 runs (spin-polarised): from 6 s (5 atoms, 75 k-points) to 26 s (5 atoms, 800 k-points) on 4 vCPUs, summing to 3.5 min.", "r²SCAN single point (10 atoms, 144 k-points, spin-polarised, light settings): 5 s on 16 vCPUs (AMD EPYC).", "r²SCAN relaxation, 2 runs (5 atoms, spin-polarised): 26 s (147 k-points, 6 steps) and 28 s (256 k-points, 7 steps) on 4 vCPUs (Intel Xeon).", "r²SCAN relaxation (5 atoms, 288 k-points, spin-polarised, 4 steps): 9 s on 16 vCPUs (Intel Xeon).", "r²SCAN single point with band energies, 4 runs (5 atoms, 288 k-points, spin-polarised): from 12 s (bands at 17 k-points) to 35 s (bands at 27 k-points) on 4 vCPUs, summing to 1.7 min.", "r²SCAN+SOC single point with band energies (5 atoms, 100 k-points, bands at 11 k-points): 62 s on 4 vCPUs (Intel Xeon).", "Together these used 32 vCPU-minutes."]}}